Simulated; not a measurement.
{"formula": "Ni2Pd3Au", "space_group": "P4/mmm", "property": "Bader charges", "method": {"name": "r²SCAN, with Bader's analysis of the density", "program": "our DFT code", "known_error": "In our tests on over 100 crystals, our DFT code's and VASP's mean charges of an element differed by 0.01 e in the median, and by about 0.3 e at most, in perchlorates, where our DFT code's match a calculation with all the electrons."}, "notes": ["Sites are numbered by element in the order of the structure's list, and are given only where an element's atoms differ by 0.05 e or more.", "A Bader charge is not an oxidation state: in a salt it's usually smaller, and in an alloy it also counts how the atoms share the space.", "Our own script averages the atoms' charges, and gives any maximum of the density on a bond between two like atoms of a non-metal or metalloid to those atoms.", "Electrons between the atoms, as in an electride, count as an atom's unless the density has a maximum there.", "The values leave out spin–orbit coupling.", "The remaining notes are on the crystal's structure and ground state.", "r²SCAN can give a metal moments that are too large, or that the real one lacks, and can choose the wrong order."], "caution": "The crystal's structure or ground state is in some doubt; see the notes after the results.", "values": {"mean_charges_e": {"Ni": 0.32, "Pd": -0.17, "Au": -0.11}, "charges_of_unlike_sites_e": {"Pd1": -0.29, "Pd2": -0.12}, "mean_basin_volumes_Å3": {"Ni": 10.7, "Pd": 15.2, "Au": 17.2}}, "structure": {"cell": {"a": 2.773, "c": 10.941}, "sites": [["Ni", "2g", 0, 0, 0.1562], ["Pd", "1c", 0.5, 0.5, 0], ["Pd", "2h", 0.5, 0.5, 0.3079], ["Au", "1b", 0, 0, 0.5]], "relaxed_in": "r²SCAN", "starting_structure": "a calculated one from the Alexandria database"}, "ground_state": {"method": "r²SCAN", "program": "our DFT code", "energy_above_hull_meV_per_atom": 39, "magnetic_order": "ferromagnetic", "kind_of_order_is_decided_in_this_method": false}, "notes_on_the_results": {"notes": ["The remaining notes are on the crystal's structure and ground state.", "The magnetic order is undecided, since the lowest states are too close to rank with confidence."]}, "run_times": {"this_property": ["Our DFT code, r²SCAN single point with Bader charges (6 atoms, 2,048 k-points, spin-polarised): 34 s on 16 vCPUs (AMD EPYC)."]}}